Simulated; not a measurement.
{"formula": "LiNb3O8", "space_group": "Cm", "property": "relaxed structure and formation energy", "method": {"name": "r²SCAN", "program": "dft", "known_error": "On oxides and halides in our tests, it missed measured formation enthalpies by 0.07 eV per atom and volumes by 1% on average. Its competing phases and elements may have used any of our builds. Put on one zero, their energies agreed within 0.13 meV per atom in nine of ten, but about one magnetic run in fifty ended in another state."}, "notes": ["A learned potential took the relaxation's first steps, and DFT finished it. No distortion of lower symmetry was looked for, except any that an order of spins or orbitals brings, so the crystal may be unstable against one.", "The hull is built from a list of measured and predicted phases of these elements, in the same method. Most of those were relaxed by a learned potential and then loosely by DFT, which in a few left the potential's cell as it was.", "In our tests the cohesive energies of 22 transition metals missed by 0.4 eV per atom on average, and a compound carries its elements' errors in proportion.", "A label such as Nb1 counts that element's sites, in the structure's order.", "The formation energy is relative to bcc Li, bcc Nb and O₂ molecules.", "The gap in r²SCAN is typically 20 to 30% too narrow, by our tests."], "caution": "Some of these results are doubtful; see the notes after them.", "structure": {"cell": {"a": 12.977, "b": 3.835, "c": 6.747, "beta": 107.84}, "sites": [["Li", "2a", 0, 0, 0], ["Nb", "2a", 0.0806, 0, 0.5609], ["Nb", "2a", 0.2819, 0, 0.0128], ["Nb", "2a", 0.3826, 0, 0.6104], ["O", "2a", 0.0473, 0, 0.2917], ["O", "2a", 0.1336, 0, 0.9101], ["O", "2a", 0.2365, 0, 0.6327], ["O", "2a", 0.3168, 0, 0.3038], ["O", "2a", 0.4239, 0, 0.9029], ["O", "2a", 0.5433, 0, 0.5917], ["O", "2a", 0.8038, 0, 0.9876], ["O", "2a", 0.9201, 0, 0.6017]], "relaxed_in": "r²SCAN", "before_relaxation": {"source": "a calculated one from the Alexandria database", "space_group": "Cm", "cell": {"a": 13.19, "b": 3.884, "c": 6.872, "beta": 107.76}, "sites": [["Li", "2a", 0, 0, 0], ["Nb", "2a", 0.082, 0, 0.5624], ["Nb", "2a", 0.2826, 0, 0.016], ["Nb", "2a", 0.383, 0, 0.6108], ["O", "2a", 0.0492, 0, 0.2931], ["O", "2a", 0.1349, 0, 0.9126], ["O", "2a", 0.237, 0, 0.6322], ["O", "2a", 0.3166, 0, 0.3053], ["O", "2a", 0.4235, 0, 0.9026], ["O", "2a", 0.5439, 0, 0.593], ["O", "2a", 0.8059, 0, 0.9923], ["O", "2a", 0.9214, 0, 0.6025]]}}, "values": {"formation_energy_eV_per_atom": -2.801, "energy_above_hull_meV_per_atom": 63, "cohesive_energy_eV_per_atom": 6.43, "band_gap_eV": 2.78, "gap_is_direct": false, "least_direct_gap_eV": 2.82, "density_g_per_cm3": 4.3, "volume_Å3_per_atom": 13.32, "magnetic_order": "none", "dimensions_of_bonding": 3, "is_polar": true, "nearest_neighbours_Å": {"Nb–O": 1.73, "Li–O": 1.87}, "neighbours": {"Li": "6 O (4 at 1.87 to 2.16 and 2 at 2.52 to 2.57 Å)", "Nb1": "6 O at 1.73 to 2.24 Å [NbO₆ octahedron, uneven bonds, angles 74 to 104°]", "Nb2": "6 O (5 at 1.83 to 2.19 and 1 at 2.45 Å) [NbO₆ octahedron, uneven bonds, angles 67 to 113°]", "Nb3": "6 O at 1.88 to 2.13 Å [NbO₆ octahedron, uneven bonds, angles 75 to 105°]", "O1": "1 Nb at 1.73 Å and 1 Li at 1.87 Å", "O2": "2 Nb at 1.83 and 2.24 Å and 1 Li at 2.00 Å", "O3": "3 Nb (1 at 1.93, 1 at 1.95 and 1 at 2.45 Å, the nearest two 162° apart)", "O4": "2 Nb at 1.88 and 1.98 Å (169° apart)", "O5": "2 Nb at 1.88 and 2.19 Å and 2 Li at 2.16 Å", "O6": "3 Nb (2 at 2.00 and 1 at 2.13 Å)", "O7": "2 Nb at 1.95 Å (158° apart) and 1 Li at 2.52 Å", "O8": "3 Nb (2 at 1.98 and 1 at 2.18 Å) and 1 Li at 2.57 Å"}, "shortest_distances_of_other_pairs_Å": {"Li–Nb": 3.23, "Nb–Nb": 3.3, "Li–Li": 3.84}, "lowest_mixture_of_other_formulas": [{"formula": "Nb2O5", "space_group": "C2/c", "share_of_atoms": 0.583, "formation_energy_eV_per_atom": -2.889, "structure_is_from": "the Materials Project"}, {"formula": "LiNbO3", "space_group": "R3c", "share_of_atoms": 0.417, "formation_energy_eV_per_atom": -2.797, "structure_is_from": "the Materials Project"}], "energy_above_that_mixture_meV_per_atom": 49}, "measured": ["Measured on LiNb3O8 (P21/c): band gap 3.76 eV (powder, diffuse reflectance).", "Measured on LiNb3O8 (P21/c): band gap 3.89 eV (powder, optical absorption edge).", "Measured on LiNb3O8 (P21/c): band gap 3.71 eV (powder, diffuse reflectance).", "Measured on LiNb3O8 (P21/c): volume 11.39 Å³/atom (diffraction)."], "notes_on_the_results": {"notes": ["Through its 6 O, Li shares edges with 5 Nb, and corners with 2 Li (Li–O–Li 125°) and 2 Nb. Through its 6 O, Nb1 shares edges with 1 Li and 3 Nb, and corners with 1 Li and 3 Nb (Nb–O–Nb 146 to 162°). Through its 6 O, Nb2 shares edges with 2 Li and 2 Nb, and corners with 1 Li and 3 Nb (Nb–O–Nb 158 to 169°). Through its 6 O, Nb3 shares edges with 2 Li and 3 Nb, and corners with 4 Nb (Nb–O–Nb 150 to 169°).", "The crystal lies 63 meV per atom above another structure of this formula, a measured one (COD 9015591) in space group P2_1/c. That structure has a formation energy of −2.864 eV per atom and 11.5 Å³ per atom, and is listed with 48 atoms in its primitive cell. On its own mesh of k-points, that structure's gap is 3.6 eV in r²SCAN.", "No moments survive from a start with parallel spins.", "The band gap is indirect, from the zone-boundary point k = (0.5, 0.5, 0) to a point near k = (0.6, 0.37, −0.47). The least direct gap lies at a point near k = (0.62, 0.44, −0.37). Here k is in the reciprocal axes of the conventional cell."]}, "run_times": {"relaxation_and_ground_state": ["The learned potential PET-MAD, first guess at the structure, which DFT may not use (12 atoms): 12 s on 4 vCPUs (AMD EPYC).", "r²SCAN single point, 2 runs (12 atoms): 18 s (72 k-points, spin-polarised) and 19 s (240 k-points) on 4 vCPUs (AMD EPYC).", "r²SCAN relaxation (12 atoms, 72 k-points, 6 steps): 9 s on 16 vCPUs (AMD EPYC).", "r²SCAN single point with band energies (12 atoms, 72 k-points, bands at 139 k-points): 9 s on 16 vCPUs (AMD EPYC).", "r²SCAN single point with band energies, 2 runs (12 atoms, 72 k-points): 13 s (bands at 30 k-points) and 22 s (bands at 91 k-points) on 4 vCPUs (AMD EPYC).", "Together these used 10 vCPU-minutes."]}}